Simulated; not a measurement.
{"formula": "CaCr2O7", "space_group": "P2_1", "property": "infrared spectrum", "method": {"name": "r²SCAN, from the harmonic vibrations at Γ and the Born charges", "program": "dft", "known_error": "In our tests of r²SCAN on 200 measured infrared and Raman lines of 41 crystals, half of the frequencies were within 1.6% and nine in ten within 7%, soft ones worst, but no intensity was compared with a measurement."}, "notes": ["By symmetry, the optical modes are 29A + 28B, seen in both Raman and infrared spectra.", "Only a few kinds of bond are examined in naming a mode's motion, so it may also stretch others.", "The lines are at their harmonic, transverse frequencies. Stability away from Γ wasn't calculated. Intensities are areas, averaged over directions and for a mole of the formula as it's written. A relative one has the largest as 100. Brackets give the direction of the field that is absorbed. Only the main shares of the kinetic energy are given.", "The remaining notes are on the crystal's structure and ground state.", "In a chromate or an alkali metal's vanadate, the gap in r²SCAN can be too wide, as four were by 15 to 23% in our tests."], "values": {"infrared_active_lines": 57, "strongest_line_cm-1": 824, "its_intensity_km_per_mol": 1760, "total_intensity_km_per_mol": 5990, "highest_polar_longitudinal_frequency_cm-1": 1077, "lines": [{"frequency_cm-1": 30, "symmetry": "A (∥ b)", "relative_intensity": 0, "raman_active": true, "kinetic_energy": "O 85%", "motion": "bends Cr₂O₇ groups"}, {"frequency_cm-1": 34, "symmetry": "B (⊥ b)", "relative_intensity": 0, "raman_active": true, "kinetic_energy": "O 67%, Cr 33%", "motion": "turns Cr₂O₇ groups"}, {"frequency_cm-1": 45, "symmetry": "B (⊥ b)", "relative_intensity": 0, "raman_active": true, "kinetic_energy": "O 82%", "motion": "turns Cr₂O₇ groups"}, {"frequency_cm-1": 45, "symmetry": "A (∥ b)", "relative_intensity": 0, "raman_active": true, "kinetic_energy": "O 48%, Cr 39%", "motion": "shifts Cr₂O₇ groups"}, {"frequency_cm-1": 57, "symmetry": "A (∥ b)", "relative_intensity": 0, "raman_active": true, "kinetic_energy": "O 59%, Cr 33%", "motion": "turns Cr₂O₇ groups"}, {"frequency_cm-1": 66, "symmetry": "A (∥ b)", "relative_intensity": 0, "raman_active": true, "kinetic_energy": "O 55%, Cr 38%"}, {"frequency_cm-1": 73, "symmetry": "B (⊥ b)", "relative_intensity": 0, "raman_active": true, "kinetic_energy": "O 81%, Cr 17%", "motion": "bends Cr₂O₇ groups"}, {"frequency_cm-1": 80, "symmetry": "A (∥ b)", "relative_intensity": 0, "raman_active": true, "kinetic_energy": "O 91%"}, {"frequency_cm-1": 88, "symmetry": "B (⊥ b)", "relative_intensity": 0, "raman_active": true, "kinetic_energy": "O 78%, Cr 19%"}, {"frequency_cm-1": 99, "symmetry": "A (∥ b)", "relative_intensity": 0, "raman_active": true, "kinetic_energy": "O 48%, Cr 26%, Ca 26%"}, {"frequency_cm-1": 101, "symmetry": "B (⊥ b)", "relative_intensity": 1, "raman_active": true, "kinetic_energy": "O 60%, Cr 23%, Ca 16%", "motion": "turns Cr₂O₇ groups"}, {"frequency_cm-1": 126, "symmetry": "B (⊥ b)", "relative_intensity": 1, "raman_active": true, "kinetic_energy": "O 64%, Ca 20%, Cr 16%", "motion": "bends Cr₂O₇ groups"}, {"frequency_cm-1": 139, "symmetry": "A (∥ b)", "relative_intensity": 1, "raman_active": true, "kinetic_energy": "O 65%, Ca 29%"}, {"frequency_cm-1": 141, "symmetry": "A (∥ b)", "relative_intensity": 1, "raman_active": true, "kinetic_energy": "O 64%, Ca 28%"}, {"frequency_cm-1": 144, "symmetry": "B (⊥ b)", "relative_intensity": 0, "raman_active": true, "kinetic_energy": "O 59%, Ca 30%"}, {"frequency_cm-1": 213, "symmetry": "A (∥ b)", "relative_intensity": 0, "raman_active": true, "kinetic_energy": "O 62%, Ca 31%", "motion": "bends Cr₂O₇ groups"}, {"frequency_cm-1": 215, "symmetry": "B (⊥ b)", "relative_intensity": 16, "raman_active": true, "kinetic_energy": "Ca 51%, O 41%"}, {"frequency_cm-1": 221, "symmetry": "B (⊥ b)", "relative_intensity": 4, "raman_active": true, "kinetic_energy": "O 74%, Ca 15%", "motion": "bends Cr₂O₇ groups"}, {"frequency_cm-1": 222, "symmetry": "A (∥ b)", "relative_intensity": 0, "raman_active": true, "kinetic_energy": "O 64%, Ca 22%", "motion": "bends Cr₂O₇ groups"}, {"frequency_cm-1": 225, "symmetry": "A (∥ b)", "relative_intensity": 0, "raman_active": true, "kinetic_energy": "O 81%", "motion": "bends Cr₂O₇ groups"}, {"frequency_cm-1": 235, "symmetry": "B (⊥ b)", "relative_intensity": 0, "raman_active": true, "kinetic_energy": "O 47%, Ca 33%, Cr 20%", "motion": "bends Cr₂O₇ groups"}, {"frequency_cm-1": 236, "symmetry": "B (⊥ b)", "relative_intensity": 0, "raman_active": true, "kinetic_energy": "O 65%, Ca 30%"}, {"frequency_cm-1": 242, "symmetry": "A (∥ b)", "relative_intensity": 7, "raman_active": true, "kinetic_energy": "Ca 48%, O 44%"}, {"frequency_cm-1": 253, "symmetry": "B (⊥ b)", "relative_intensity": 2, "raman_active": true, "kinetic_energy": "O 79%", "motion": "bends Cr₂O₇ groups"}, {"frequency_cm-1": 256, "symmetry": "A (∥ b)", "relative_intensity": 0, "raman_active": true, "kinetic_energy": "O 71%, Cr 22%", "motion": "bends Cr₂O₇ groups"}, {"frequency_cm-1": 286, "symmetry": "A (∥ b)", "relative_intensity": 0, "raman_active": true, "kinetic_energy": "Ca 53%, O 32%"}, {"frequency_cm-1": 287, "symmetry": "B (⊥ b)", "relative_intensity": 16, "raman_active": true, "kinetic_energy": "Ca 55%, O 32%"}, {"frequency_cm-1": 332, "symmetry": "A (∥ b)", "relative_intensity": 0, "raman_active": true, "kinetic_energy": "O 97%", "motion": "bends Cr₂O₇ groups"}, {"frequency_cm-1": 333, "symmetry": "B (⊥ b)", "relative_intensity": 0, "raman_active": true, "kinetic_energy": "O 96%", "motion": "bends Cr₂O₇ groups"}, {"frequency_cm-1": 358, "symmetry": "A (∥ b)", "relative_intensity": 0, "raman_active": true, "kinetic_energy": "O 84%, Cr 15%", "motion": "bends Cr₂O₇ groups"}, {"frequency_cm-1": 363, "symmetry": "A (∥ b)", "relative_intensity": 0, "raman_active": true, "kinetic_energy": "O 83%, Cr 17%", "motion": "bends Cr₂O₇ groups"}, {"frequency_cm-1": 366, "symmetry": "B (⊥ b)", "relative_intensity": 4, "raman_active": true, "kinetic_energy": "O 77%, Cr 22%", "motion": "bends Cr₂O₇ groups"}, {"frequency_cm-1": 377, "symmetry": "A (∥ b)", "relative_intensity": 0, "raman_active": true, "kinetic_energy": "O 79%, Cr 20%", "motion": "bends Cr₂O₇ groups"}, {"frequency_cm-1": 379, "symmetry": "B (⊥ b)", "relative_intensity": 0, "raman_active": true, "kinetic_energy": "O 85%", "motion": "bends Cr₂O₇ groups"}, {"frequency_cm-1": 385, "symmetry": "B (⊥ b)", "relative_intensity": 0, "raman_active": true, "kinetic_energy": "O 87%", "motion": "bends Cr₂O₇ groups"}, {"frequency_cm-1": 387, "symmetry": "A (∥ b)", "relative_intensity": 0, "raman_active": true, "kinetic_energy": "O 88%", "motion": "bends Cr₂O₇ groups"}, {"frequency_cm-1": 389, "symmetry": "B (⊥ b)", "relative_intensity": 0, "raman_active": true, "kinetic_energy": "O 84%, Cr 16%", "motion": "bends Cr₂O₇ groups"}, {"frequency_cm-1": 399, "symmetry": "B (⊥ b)", "relative_intensity": 0, "raman_active": true, "kinetic_energy": "O 82%, Cr 18%", "motion": "bends Cr₂O₇ groups"}, {"frequency_cm-1": 403, "symmetry": "A (∥ b)", "relative_intensity": 0, "raman_active": true, "kinetic_energy": "O 83%, Cr 16%", "motion": "bends Cr₂O₇ groups"}, {"frequency_cm-1": 433, "symmetry": "A (∥ b)", "relative_intensity": 0, "raman_active": true, "kinetic_energy": "O 84%, Cr 15%", "motion": "bends Cr₂O₇ groups"}, {"frequency_cm-1": 448, "symmetry": "B (⊥ b)", "relative_intensity": 3, "raman_active": true, "kinetic_energy": "O 81%, Cr 19%", "motion": "bends Cr₂O₇ groups"}, {"frequency_cm-1": 570, "symmetry": "B (⊥ b)", "relative_intensity": 4, "raman_active": true, "kinetic_energy": "O 58%, Cr 42%", "motion": "stretches Cr–O"}, {"frequency_cm-1": 573, "symmetry": "A (∥ b)", "relative_intensity": 0, "raman_active": true, "kinetic_energy": "O 57%, Cr 43%", "motion": "stretches Cr–O"}, {"frequency_cm-1": 824, "symmetry": "B (⊥ b)", "relative_intensity": 100, "raman_active": true, "kinetic_energy": "O 75%, Cr 25%", "motion": "stretches Cr–O antisymmetrically"}, {"frequency_cm-1": 830, "symmetry": "A (∥ b)", "relative_intensity": 0, "raman_active": true, "kinetic_energy": "O 76%, Cr 24%", "motion": "stretches Cr–O antisymmetrically"}, {"frequency_cm-1": 925, "symmetry": "A (∥ b)", "relative_intensity": 53, "raman_active": true, "kinetic_energy": "O 67%, Cr 33%", "motion": "stretches Cr–O antisymmetrically"}, {"frequency_cm-1": 947, "symmetry": "B (⊥ b)", "relative_intensity": 12, "raman_active": true, "kinetic_energy": "O 92%", "motion": "stretches Cr–O"}, {"frequency_cm-1": 947, "symmetry": "A (∥ b)", "relative_intensity": 0, "raman_active": true, "kinetic_energy": "O 93%", "motion": "stretches Cr–O"}, {"frequency_cm-1": 964, "symmetry": "B (⊥ b)", "relative_intensity": 0, "raman_active": true, "kinetic_energy": "O 71%, Cr 28%", "motion": "stretches Cr–O antisymmetrically"}, {"frequency_cm-1": 972, "symmetry": "A (∥ b)", "relative_intensity": 0, "raman_active": true, "kinetic_energy": "O 66%, Cr 34%", "motion": "stretches Cr–O antisymmetrically"}, {"frequency_cm-1": 977, "symmetry": "B (⊥ b)", "relative_intensity": 8, "raman_active": true, "kinetic_energy": "O 82%, Cr 18%", "motion": "stretches Cr–O"}, {"frequency_cm-1": 980, "symmetry": "B (⊥ b)", "relative_intensity": 55, "raman_active": true, "kinetic_energy": "O 68%, Cr 32%", "motion": "stretches Cr–O antisymmetrically"}, {"frequency_cm-1": 992, "symmetry": "A (∥ b)", "relative_intensity": 2, "raman_active": true, "kinetic_energy": "O 86%", "motion": "stretches Cr–O"}, {"frequency_cm-1": 1002, "symmetry": "A (∥ b)", "relative_intensity": 0, "raman_active": true, "kinetic_energy": "O 70%, Cr 29%", "motion": "stretches Cr–O antisymmetrically"}, {"frequency_cm-1": 1016, "symmetry": "B (⊥ b)", "relative_intensity": 26, "raman_active": true, "kinetic_energy": "O 72%, Cr 28%", "motion": "stretches Cr–O antisymmetrically"}, {"frequency_cm-1": 1054, "symmetry": "A (∥ b)", "relative_intensity": 16, "raman_active": true, "kinetic_energy": "O 72%, Cr 28%", "motion": "stretches Cr–O antisymmetrically"}, {"frequency_cm-1": 1068, "symmetry": "B (⊥ b)", "relative_intensity": 1, "raman_active": true, "kinetic_energy": "O 71%, Cr 29%", "motion": "stretches Cr–O antisymmetrically"}]}, "structure": {"cell": {"a": 6.745, "b": 7.249, "c": 7.215, "beta": 104.95}, "sites": [["Ca", "2a", 0.1295, 0, 0.0324], ["Cr", "2a", 0.2485, 0.9132, 0.571], ["Cr", "2a", 0.3527, 0.4981, 0.0871], ["O", "2a", 0.1093, 0.9855, 0.7079], ["O", "2a", 0.1745, -0.0011, 0.357], ["O", "2a", 0.198, 0.3215, 0.0368], ["O", "2a", 0.2018, 0.6773, 0.0515], ["O", "2a", 0.2496, 0.6967, 0.5658], ["O", "2a", 0.494, 0.4908, 0.32], ["O", "2a", 0.4921, 0.0022, 0.0467]], "relaxed_in": "r²SCAN", "starting_structure": "a calculated one from the Alexandria database"}, "ground_state": {"method": "r²SCAN", "program": "dft", "energy_above_hull_meV_per_atom": 41, "magnetic_order": "none"}, "notes_on_the_results": {"notes": ["The Born charges, as means over directions and each element's atoms, are 3.01 for Ca, 3.13 for Cr and −1.33 for O. A line's dipole needn't follow from the mean Born charges, since their principal values run from 2.46 to 4.14 for Cr and from −4.20 to −0.21 for O."]}, "run_times": {"this_property": ["r²SCAN DFPT Γ-point phonons, permittivity and Born charges with their ground state (20 atoms, 40 k-points, further k-points of its own for the field's response): 44 s on 16 vCPUs (AMD EPYC)."]}}